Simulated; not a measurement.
{"formula": "Fr2NaBiI6", "space_group": "Fm-3m", "property": "spin–orbit splittings at the band edges", "method": {"name": "r²SCAN with spin–orbit coupling", "program": "dft", "known_error": "In our tests on 11 semiconductors with no atom heavier than tellurium, r²SCAN's split-off energies were typically 5% under the measured ones (in Carrier and Wei, arXiv:cond-mat/0403409), while its gaps are usually too narrow, and its spin splittings have had only one test against measurement (Sakano et al., arXiv:1205.3005)."}, "notes": ["The bands, and so the gap, were made self-consistent with spin–orbit coupling, with no atom moved.", "The crystal has an inversion, which with time reversal keeps every level twofold, so no band's spins are split.", "The remaining notes are on the crystal's structure and ground state.", "Nearly all the compounds of Fr from which the hull is built are copies of like elements' compounds, so a missing competing phase is likelier than usual.", "Without spin–orbit coupling, the gap in r²SCAN+rVV10 of a compound of Pb, Bi or Po can be far wider than the real one, as it is in PbTe and Bi₂Te₃.", "With spin–orbit coupling a gap in r²SCAN+rVV10 is usually too narrow, so it needn't be nearer the real one than the gap without."], "caution": "Some of these results are doubtful; see the notes after them.", "structure": {"cell": {"a": 12.23}, "sites": [["Fr", "8c", 0.25, 0.25, 0.25], ["Na", "4a", 0, 0, 0], ["Bi", "4b", 0.5, 0.5, 0.5], ["I", "24e", 0.2509, 0, 0]], "relaxed_in": "r²SCAN+rVV10", "starting_structure": "a guess, made by putting other elements into another crystal's structure, with its cell estimated from like compounds, by learned potentials and a fit to DFT's volumes"}, "values": {"r²SCAN_gap_without_the_coupling_eV": 2.58, "r²SCAN_gap_with_the_coupling_eV": 1.92, "valence_top_at": "Γ", "conduction_bottom_at": "Γ", "valence_spin_splitting_meV": 0, "valence_spin_splitting_coefficient_α_eV_Å": 0, "conduction_spin_splitting_meV": 0, "conduction_spin_splitting_coefficient_α_eV_Å": 0}, "ground_state": {"method": "r²SCAN+rVV10", "program": "dft", "energy_above_hull_meV_per_atom": 26, "magnetic_order": "none"}, "notes_on_the_results": {"notes": ["Without the coupling, the valence edge at Γ is a threefold level. With it, the second pair of levels there lies under 1 meV lower than the first, and the third 314 meV lower. The closest fit to one threefold level has a split-off energy of 314 meV. That doesn't count as a value, since without the coupling another level lies 445 meV lower, and the coupling here may be strong enough to mingle the two.", "Without the coupling, the conduction edge at L has three levels within 1.31 eV. With it, the second pair of levels there lies 1.57 eV higher than the first, and the third 2.22 eV higher. The closest fit to one threefold level has a split-off energy of 1.47 eV. That doesn't count as a value, since levels so far apart may be unrelated, and fit by chance."]}, "run_times": {"this_property": ["r²SCAN single point, 2 runs (10 atoms): 15 s (3×3×3 k-mesh) and 16 s (5×5×5 k-mesh) on 4 vCPUs (Intel Xeon).", "r²SCAN single point with band energies, 2 runs (10 atoms, 3×3×3 k-mesh): 24 s (bands at 13 k-points) and 31 s (bands at 22 k-points) on 4 vCPUs (Intel Xeon).", "r²SCAN+SOC single point with band energies (10 atoms, 3×3×3 k-mesh, with a search for the band edges over many further k-points): 87 s on 16 vCPUs (Intel Xeon).", "Together these used 29 vCPU-minutes."]}}